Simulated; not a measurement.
{"formula": "Zn5Al3", "space_group": "Cmmm", "property": "surface energy and work function", "of": {"face": "(0 1 0)", "terminations": ["Zn2Al2, with Zn3Al at 1.96 Å beneath it as cut", "Zn3Al, with Zn2Al2 at 1.96 Å beneath it as cut"]}, "method": {"name": "r²SCAN on a slab", "program": "dft", "known_error": "In our r²SCAN tests, work functions were 0.2 eV too low on average and up to 0.7 (37 faces of 16 crystals), and five elements' mean surface energies within 21% of measurement; compounds' are untested."}, "notes": ["The surface stress is rough: in our test on one face of a metal, it went from 0.8 to 1.9 N/m with the mesh and the thickness.", "The cut breaks 26.0 Zn–Al (2.75 to 2.79 Å), 19.5 Zn–Zn (2.77 to 2.78 Å) and 6.5 Al–Al (2.80 Å) bonds per nm², for the two new faces together.", "The slab's two sides differ, so its energy and stress are their means, and any pair of numbers is in the order of the terminations.", "The slab is bare and stoichiometric. A learned potential (PET-OMat) chose its cut and starting positions, from which r²SCAN relaxed it, with its middle held. A reconstruction may have been missed, and no other thickness was tried."], "structure": {"cell": {"a": 7.838, "b": 7.854, "c": 3.925}, "sites": [["Zn", "2a", 0, 0, 0], ["Zn", "4e", 0.25, 0.25, 0], ["Zn", "4h", 0.2516, 0, 0.5], ["Al", "2b", 0.5, 0, 0], ["Al", "4j", 0, 0.2453, 0.5]], "relaxed_in": "r²SCAN", "starting_structure": "a calculated one from the Alexandria database", "slab": {"atoms": 24, "thickness_A": 11.8, "surface_cell": {"a": 3.92, "b": 7.84, "gamma": 90.0}}}, "values": {"mean_surface_energy_J_per_m2": 1.06, "work_function_eV": [4.55, 4.54], "mean_tensile_surface_stress_averaged_over_directions_N_per_m": 2.1, "outer_atoms_move_out_from_slab_middle_A": [{"Al": 0.08, "Zn": 0.01}, {"Zn": 0.02, "Al": 0.09}]}, "ground_state": {"method": "r²SCAN", "program": "dft", "energy_above_hull_meV_per_atom": 42, "magnetic_order": "none"}, "notes_on_the_results": {"notes": ["Another cut of this face gives 1.13 J/m²."]}, "run_times": {"this_property": ["The learned potential PET-OMat, first guess at the structure, which DFT may not use (8 atoms): 8 s on 4 vCPUs (AMD EPYC).", "The learned potential PET-OMat, screening and relaxations of candidate slabs, 3 runs (at most 112 atoms): from 19 s (1 face) to 4.3 min (12 faces) on 16 vCPUs, summing to 5.7 min.", "r²SCAN relaxation in a fixed cell, 5 runs (cell with vacuum): from 21 s (24 atoms, 50 k-points, 4 steps) to 49 s (40 atoms, 28 k-points, 4 steps) on 16 vCPUs, summing to 2.7 min.", "r²SCAN single point, 9 runs: from 8 s (8 atoms, 1,680 k-points) to 85 s (24 atoms, 140 k-points, cell with vacuum) on 16 vCPUs, summing to 5.6 min.", "Together these used 3.8 vCPU-hours.", "These runs were for 5 cuts of its faces together."]}}